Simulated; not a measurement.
{"formula": "Eu2SiN3", "space_group": "Cmce", "property": "magnetic moments under pressure", "method": {"name": "r²SCAN, from cells of slightly less and more volume with the shape and atoms relaxed, at 0 K", "program": "dft", "known_error": "In our tests of r²SCAN on three strongly magnetic metals, the net moment's fall with pressure was within 12% of the measured one in two of them, but three times too small in YFe₂, and in 29 crystals whose d ln m/d ln V was 1 or more, another meta-GGA found no magnetic order in half, and typically differed by a factor of two in the rest."}, "notes": ["The remaining notes are on the crystal's structure and ground state.", "r²SCAN can make the volume of a compound of divalent Eu 5% too small.", "r²SCAN can choose the wrong magnetic order in a metal."], "caution": "Some of these results are doubtful; see the notes after them.", "structure": {"cell": {"a": 5.419, "b": 10.607, "c": 11.642}, "sites": [["Eu", "8f", 0, 0.0516, 0.1439], ["Eu", "8f", 0, 0.1408, 0.5757], ["Si", "8f", 0, 0.2429, 0.3353], ["N", "8e", 0.25, 0.2801, 0.25], ["N", "8f", 0, 0.0808, 0.3665], ["N", "8f", 0, 0.1587, 0.9551]], "relaxed_in": "r²SCAN", "starting_structure": "a measured one from the Crystallography Open Database"}, "values": {"log_moment_slope_with_log_volume": 0.08, "hydrostatic_bulk_modulus_GPa": 133}, "ground_state": {"method": "r²SCAN", "program": "dft", "energy_above_hull_meV_per_atom": 0, "magnetic_order": "ferromagnetic"}, "notes_on_the_results": {"notes": ["With 2% less and more volume (steps of 0.02 in ln V), and the shape and atoms relaxed, in the same magnetic order, the pressure changes by +2.78 and −2.54 GPa, which is a bulk modulus of 133 GPa. Each 1% of volume changes a by 0.34%, b by 0.40% and c by 0.26%.", "The integral of the spin density's size, which is 2.28 μB per atom, changes by −0.14% when squeezed and by +0.16% when stretched, so d ln m/d ln V is 0.08. The net moment doesn't change.", "Its elastic constants didn't settle whether the structure is mechanically stable, and these results are for it with its symmetry kept.", "The remaining notes are on the crystal's structure and ground state.", "Its Eu has a moment of about 6 μB, which marks it as trivalent, or nearly so. The real trivalent ion has no moment in its ground state, since its orbital moment, which is left out here, cancels its spin. r²SCAN also puts its one empty majority-spin 4f level at or just above the Fermi level, which closes any real gap or makes it far too narrow.", "r²SCAN puts europium's filled 4f states too high, which often closes a gap, and then makes its magnetic order unreliable. In that functional the crystal's electrons nearly fill whole bands, so the real one may well be a semiconductor."]}, "run_times": {"this_property": ["r²SCAN relaxation in a fixed cell, 6 runs (24 atoms, 320 k-points, spin-polarised): from 3.1 min (1 step) to 9.9 min (6 steps) on 16 vCPUs (AMD EPYC), summing to 40 min."]}}